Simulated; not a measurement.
{"formula": "BaPdIn4", "space_group": "Cmcm", "property": "plasma frequency and Fermi velocity", "method": {"name": "r²SCAN", "program": "The DFT code and BoltzTraP2 26.3.1", "known_error": "In our tests on 28 metals, its plasma frequencies missed the measured ones by 13% in the median and were mostly too high, most of all in the magnets Fe and FeSn, at 1.7 and 2.6 times the measured."}, "notes": ["BoltzTraP2 interpolated the bands from 2090 irreducible k-points. The sums over the Fermi surface are at 300 K, without spin–orbit coupling. The plasma frequency is Drude's, unscreened. All electrons are taken to have one mean free path λ, which isn't calculated. Correlations that make electrons heavier are left out."], "values": {"plasma_frequency_eV": 4.54, "rms_fermi_velocity_1e5_m_per_s": 7.31, "resistivity_times_mean_free_path_1e-16_ohm_m2": 18.6, "lowest_plasma_frequency_eV": 3.57, "highest_plasma_frequency_eV": 5.63, "resistivity_times_mean_free_path_along_best_axis_1e-16_ohm_m2": 12.3, "resistivity_times_mean_free_path_along_worst_axis_1e-16_ohm_m2": 27.9}, "structure": {"cell": {"a": 4.699, "b": 17.746, "c": 7.499}, "sites": [["Ba", "4c", 0, 0.3803, 0.25], ["Pd", "4c", 0, 0.7238, 0.25], ["In", "4a", 0, 0, 0], ["In", "4c", 0, 0.5736, 0.25], ["In", "8f", 0, 0.1882, 0.0524]], "relaxed_in": "r²SCAN", "starting_structure": "a calculated one from the Open Quantum Materials Database"}, "ground_state": {"method": "r²SCAN", "program": "dft", "energy_above_hull_meV_per_atom": 28, "magnetic_order": "none"}, "notes_on_the_results": {"notes": ["The plasma frequency is 5.63 eV along a, 4.16 along c and 3.57 along b, with a root mean square of 4.54. On their own k-mesh, these sums have 0.38 states per eV and atom at the Fermi level.", "The resistivity times λ is 12.3 × 10⁻¹⁶ Ω m² along a, 22.7 along c and 27.9 along b, with a harmonic mean of 18.6."]}, "run_times": {"this_property": ["r²SCAN single point with band energies, 10 runs (12 atoms, 160 k-points): from 11 s (bands at 51 k-points) to 50 s (bands at 1,045 k-points) on 16 vCPUs (AMD EPYC), summing to 4.5 min.", "BoltzTraP2, band interpolation and Boltzmann transport, 5 runs (12 atoms, 7 bands): from 6 s (136 irreducible k-points) to 27 s (2,090 irreducible k-points) on 4 vCPUs (AMD EPYC), summing to 55 s.", "Together these used 76 vCPU-minutes."]}}